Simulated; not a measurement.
{"formula": "CePaS4", "space_group": "I4_1/amd", "property": "altermagnetism and spin splitting", "method": {"name": "r²SCAN", "program": "dft", "known_error": "Its classing of a given order agreed with a second analysis for all 137 antiferromagnets in our tests, so it is as sure as the calculated order and structure."}, "notes": ["These values belong to the calculated collinear order, which may well not be the real one, and another order would have others.", "The values leave out spin–orbit coupling.", "The remaining notes are on the crystal's structure and ground state.", "Few compounds of Pa have been made, so a missing competing phase is likelier than usual.", "r²SCAN leaves the 4f electron of trivalent Ce at the Fermi level, which can make an insulator a metal. A partly filled 4f shell has several states in r²SCAN, and a calculation can end in one that is up to 0.1 eV per atom above the lowest.", "Spin–orbit coupling, which is left out, splits the 5f bands of protactinium, and may change the band gap markedly.", "Beside the open 4f shell of trivalent Ce, Eu or Yb, the gap in r²SCAN usually opens at the 4f levels, and was 4 to 8 times too narrow in our tests on five oxides.", "r²SCAN can choose the wrong magnetic order, or give one to a crystal that really has none."], "caution": "The crystal's structure or ground state is in some doubt; see the notes after the results.", "structure": {"origin_choice": 2, "cell": {"a": 6.599, "c": 13.05}, "sites": [["Ce", "4a", 0, 0.75, 0.125], ["Pa", "4b", 0, 0.25, 0.375], ["S", "16f", 0.2651, 0, 0]], "relaxed_in": "r²SCAN", "starting_structure": "a guess, made by putting other elements into another crystal's structure, and relaxing or resizing it with learned potentials"}, "values": {"is_altermagnet": false, "largest_spin_moment_within_a_sphere_μB": 0.92}, "ground_state": {"method": "r²SCAN", "program": "dft", "energy_above_hull_meV_per_atom": 0, "magnetic_order": "antiferromagnetic", "kind_of_order_is_decided_in_this_method": false}, "notes_on_the_results": {"notes": ["In the calculated order, spins are opposed in 1/4 of the Ce–Ce pairs at 4.64 Å and in half at 6.60 Å. The real crystal's pattern can be another.", "It isn't an altermagnet, since a translation takes one spin's atoms to the other's, which makes the two spins' bands the same at every k-point. None of the orders that were searched is one.", "The remaining notes are on the crystal's structure and ground state.", "The magnetic order is undecided, since the states that were compared may fill their orbitals differently."]}}